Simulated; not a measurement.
{"formula": "Mg5Ni3O8", "space_group": "R-3m", "property": "band gap", "method": {"name": "HSE06, without phonons or spin–orbit coupling", "program": "dft", "known_error": "In our tests on 44 magnetic insulators of 3d metals, HSE06 missed the measured gap, mostly an edge of absorption, by 0.7 eV on average, and was usually too wide."}, "notes": ["Whether the gap is direct is judged in the zone of the magnetic cell, which is twice as large as the crystal's primitive cell and folds its bands.", "Excitations within a partly filled d shell can absorb light far below this gap.", "The remaining notes are on the crystal's structure and ground state.", "r²SCAN+U can choose the wrong magnetic order, or give one to a crystal that really has none."], "values": {"band_gap_eV": 5.24, "gap_type": "indirect", "least_direct_gap_eV": 5.35, "sizes_of_the_largest_moments_within_atomic_spheres_μB": {"Ni": 1.71, "O": 0.13}}, "structure": {"cell": {"a": 5.943, "c": 14.478}, "sites": [["Mg", "3a", 0, 0, 0], ["Mg", "3b", 0, 0, 0.5], ["Mg", "9d", 0.5, 0, 0.5], ["Ni", "9e", 0.5, 0, 0], ["O", "6c", 0, 0, 0.2492], ["O", "18h", 0.1658, 0.8342, 0.0842]], "relaxed_in": "r²SCAN+U (U = 2.4 eV on Ni)", "starting_structure": "a calculated one from the Alexandria database"}, "ground_state": {"method": "r²SCAN+U", "program": "dft", "energy_above_hull_meV_per_atom": 8, "band_gap_eV": 4.0, "magnetic_order": "antiferromagnetic"}, "run_times": {"this_property": ["HSE06 single point with band energies (32 atoms, 25 k-points, bands at 5 k-points, spin-polarised): 68 s on 16 vCPUs (AMD EPYC)."]}}